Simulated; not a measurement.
{"film": "amorphous In–Ga–Zn oxide (In:Ga:Zn = 5:1:6)", "defect": "an oxygen vacancy", "method": "Plane-wave PAW DFT in VASP 6.6.1, with the potentials In_d, Ga_d_GW, Zn, O and H, at 450 eV, in a periodic amorphous cell of about 72 metal atoms, made self-consistent at the one k-point (¼, ¼, ¼). Each run begins with a rough one in PBEsol, which in a charged cell gives a BRMIX warning, as it starts from neutral atoms. Every run is a single point at a structure that r²SCAN relaxed in our DFT code, in a cell that a learned potential had quenched. A defect's structure is a minimum from a search about one site. It needn't be the lowest there, nor its charge the stable one. The cell has one defect for about 100 O, and a uniform background cancels any charge. Its O are matched to the perfect film's by the least movement, which also names any vacant site, and a distance from the defect is from the nearest of that site and its H. The O K edge is the absorption of X-rays by one O's 1s electron, in the dipole approximation, as the mean of three polarisations. The cell is made self-consistent, without spin, with a whole 1s electron or half of one taken from that O and from the cell, in the meta-GGA r²SCAN or LAK. With that density held, the empty levels are found at four special k-points. A line's energy is its level, plus the cost in total energy of the whole hole in the same functional, plus one constant for each method, which puts crystalline ZnO's highest peak at 537.6 eV, the median of seven published spectra, which span 1.1 eV. Lines are Gaussians, 1 eV wide at half height, and there are no vibrations or excitations of a second electron. Everything is for 528 to 548 eV. The edge is where the cross-section first reaches 0.25 Mb, the mean energy is weighted by it, and a peak is a maximum that stands out by 3% of the highest. An initial-state shift is the depth of r²SCAN's 1s level with no hole, less the mean in the perfect cell. For that, the levels of the half of the atoms that lie furthest from the defect are aligned with the perfect cell's. The O is the hydroxyl's, or at a vacancy the one within 4 Å whose level the vacancy changes most, up or down. It's compared with the O at the same site of the perfect film. A film's spectrum would be the mean over all its O. The initial-state shifts aren't corrected for the charged defect's periodic images or background. In, Ga and Zn count as bonded to O within 2.65, 2.35 and 2.5 Å, and to H within 2.45, 2.2 and 2.25, and H to O within 1.3.", "film's_making": "The film is modelled by 7 cubic, periodic and stoichiometric cells of 162 atoms, with no surface and no hydrogen of their own. A learned potential cooled each from a melt, at 10 K/ps from 1,900 to 700 K, at no pressure. 1 more of this film's cells was dropped for beginning to crystallise. r²SCAN relaxed the cells to zero pressure, though a cube keeps a shear stress of about 1 GPa, and aged them: it put a vacancy (neutral, and +2) or a proton at each O, or a hydride beside each metal atom, relaxed, undid that and relaxed again, and kept any form that was over 0.04 eV lower with no O–O or metal–metal bond. A wider search can still find lower ones. A sputtered or ALD film isn't made so, and its structure may differ.", "known_errors": "At three sites in r²SCAN with a whole hole, a 3×3×3 mesh in place of the four k-points changed the cross-section by 1% on average, and moved the edge and peaks by at most 0.1 eV, though a faint peak can come or go. No larger cell was tried, and no second code has repeated a spectrum.", "lab_check": "Six measured peaks of crystalline β-Ga₂O₃, In₂O₃ and Mg(OH)₂ were compared with our nearest ones. On the scale that we had fixed beforehand, from the highest peaks of ZnO and MgO, r²SCAN's with a whole hole were 1.0 eV off on average, or 30% of the peaks' spacing, which misses our bar of 15%. That matched different peaks of MgO, so after seeing the spectra we set the scale here on ZnO alone. On it the miss is 0.5 eV (15%) with a whole hole in either functional, which is no fresh test. Half a hole does as well on the oxides, but gives no separate first peak in the hydroxide. The heights weren't checked, and we found no measured spectrum of a film like these or of a defect.", "series": "O K edges: oxygen vacancies in amorphous In–Ga–Zn oxide (In:Ga:Zn = 5:1:6)", "cell": {"name": "cell 2, site 109", "atoms_with_no_defect": "In30 Ga6 Zn36 O90", "side_Å": 12.76, "film's_density_g/cm³": 6.14}, "charge": "+2", "metals_about_the_vacant_site_in_the_perfect_film": "InGaZn2", "atoms_within_4_Å_of_the_defect_or_described_below,_by_their_numbers_in_this_cell,_xyz_in_Å": "the vacant site: 0.00 0.00 0.00; In 29: 2.16 0.40 0.00; Zn 42: -1.48 -0.62 -2.07; O 74: -0.75 -2.16 1.49; O 139: -2.02 1.47 1.23; O 109: -1.74 1.24 -1.80; Zn 68: 0.51 -1.10 2.53; O 115: 2.12 -1.20 1.43; O 116: 1.75 1.36 -1.84; Ga 31: -1.73 2.32 -0.32; Zn 46: -0.44 -2.93 -0.20; O 151: -0.06 3.14 -0.25; O 130: 1.95 2.00 1.51; O 120: 2.76 -1.15 -1.37; O 89: -1.24 -2.55 -1.84; O 141: 0.05 -0.73 -3.40; Zn 52: 0.41 2.74 -2.17; Zn 36: 1.97 -0.19 -3.13; O 110: 0.61 0.30 3.84", "about_this_form": ["This form is a minimum in r²SCAN, but not in HSE06. Relaxing it in HSE06 in our DFT code led to another structure, with a move of 0.5 Å. All values here, HSE06's included, are at r²SCAN's structure."], "O": "atom 115", "is": "the most changed O within 4 Å", "neighbours_(and_how_many_O_each_metal_has)": "Ga at 1.86 Å (4 O), Zn at 1.96 Å (4 O), In at 2.15 Å (5 O), Zn at 2.29 Å (4 O)", "from_the_defect_Å": 2.83, "in_the_perfect_film": "Ga at 1.83 Å (4 O), Zn at 2.05 Å (4 O), Zn at 2.08 Å (5 O), In at 2.25 Å (6 O)", "moved_from_there_Å": 0.04, "initial-state_shift_in_r²SCAN_eV": 0.63, "of_which_the_change_from_the_perfect_film_eV": 0.47, "absorption_in_the_perfect_film": {"cross-section_in_Mb_at_every_0.5_eV_from_528_eV": {"r²SCAN, whole hole": "0.00 0.00 0.00 0.00 0.00 0.00 0.02 0.07 0.16 0.28 0.48 0.73 0.92 1.01 0.98 0.95 0.93 0.91 1.01 1.09 0.94 0.75 0.69 0.64 0.56 0.51 0.47 0.43 0.42 0.41 0.38 0.35 0.33 0.32 0.28 0.25 0.25 0.27 0.28 0.28 0.29", "r²SCAN, half a hole": "0.00 0.00 0.00 0.00 0.01 0.02 0.06 0.11 0.17 0.28 0.41 0.55 0.77 0.96 1.07 1.06 0.92 0.89 1.06 1.27 1.25 1.08 0.97 0.87 0.81 0.72 0.62 0.59 0.57 0.53 0.48 0.44 0.43 0.38 0.32 0.30 0.32 0.32 0.33 0.33 0.33", "LAK, whole hole": "0.00 0.00 0.00 0.00 0.00 0.01 0.03 0.08 0.16 0.28 0.48 0.72 0.90 0.98 0.97 0.93 0.89 0.87 0.99 1.06 0.90 0.72 0.67 0.62 0.54 0.49 0.45 0.42 0.41 0.39 0.37 0.34 0.32 0.32 0.28 0.25 0.24 0.26 0.27 0.28 0.29"}, "peaks_in_eV_(and_Mb)": {"r²SCAN, whole hole": "534.5 (1.01), 537.4 (1.10)", "r²SCAN, half a hole": "535.2 (1.09), 537.7 (1.30)", "LAK, whole hole": "534.6 (0.99), 537.4 (1.06)"}, "edge_eV": {"r²SCAN, whole hole": 532.41, "r²SCAN, half a hole": 532.4, "LAK, whole hole": 532.4}, "mean_energy_eV": {"r²SCAN, whole hole": 538.41, "r²SCAN, half a hole": 538.78, "LAK, whole hole": 538.39}}, "absorption_with_the_defect": {"cross-section_in_Mb_at_every_0.5_eV_from_528_eV": {"r²SCAN, whole hole": "0.00 0.00 0.00 0.00 0.00 0.02 0.09 0.21 0.32 0.42 0.55 0.70 0.80 0.82 0.90 0.95 0.91 0.86 0.96 1.01 0.85 0.65 0.57 0.55 0.53 0.52 0.51 0.48 0.41 0.40 0.44 0.46 0.43 0.37 0.31 0.28 0.29 0.30 0.30 0.28 0.27", "r²SCAN, half a hole": "0.00 0.00 0.00 0.00 0.01 0.04 0.14 0.28 0.38 0.41 0.44 0.59 0.76 0.88 0.97 1.00 0.93 0.92 1.03 1.22 1.16 0.92 0.77 0.73 0.72 0.72 0.66 0.57 0.53 0.54 0.57 0.57 0.51 0.43 0.37 0.36 0.37 0.37 0.34 0.32 0.32", "LAK, whole hole": "0.00 0.00 0.00 0.00 0.00 0.04 0.13 0.24 0.32 0.42 0.54 0.68 0.76 0.79 0.90 0.93 0.86 0.81 0.92 0.98 0.82 0.62 0.55 0.53 0.51 0.51 0.50 0.46 0.40 0.39 0.43 0.44 0.42 0.36 0.30 0.27 0.28 0.30 0.30 0.28 0.27"}, "peaks_in_eV_(and_Mb)": {"r²SCAN, whole hole": "535.5 (0.95), 537.4 (1.02), 543.4 (0.46)", "r²SCAN, half a hole": "535.4 (1.00), 537.6 (1.24), 543.2 (0.58)", "LAK, whole hole": "535.3 (0.93), 537.4 (0.99), 543.4 (0.44), 546.7 (0.30)"}, "edge_eV": {"r²SCAN, whole hole": 531.67, "r²SCAN, half a hole": 531.38, "LAK, whole hole": 531.57}, "mean_energy_eV": {"r²SCAN, whole hole": 538.45, "r²SCAN, half a hole": 538.74, "LAK, whole hole": 538.42}}, "change_from_the_perfect_film_eV": {"edge": {"r²SCAN, whole hole": -0.75, "r²SCAN, half a hole": -1.02, "LAK, whole hole": -0.83}, "mean energy": {"r²SCAN, whole hole": 0.04, "r²SCAN, half a hole": -0.04, "LAK, whole hole": 0.03}}, "run_times": ["r²SCAN ground state, with core levels and field gradients, in VASP, 2 runs (161 to 162 atoms): 599 to 799 s each on 16 vCPUs (AMD EPYC).", "r²SCAN single point with a core hole, and its absorption at that density, in VASP, 2 runs (161 to 162 atoms): 2,572 to 2,736 s each on 16 vCPUs (AMD EPYC, Intel Xeon).", "r²SCAN single point with half a core hole, and its absorption at that density, in VASP, 2 runs (161 to 162 atoms): 2,000 to 2,432 s each on 16 vCPUs (AMD EPYC).", "LAK single point with a core hole, and its absorption at that density, in VASP, 2 runs (161 to 162 atoms): 2,649 to 2,928 s each on 16 vCPUs (AMD EPYC).", "LAK ground state, with core levels and field gradients, in VASP, 2 runs (161 to 162 atoms): 672 to 936 s each on 16 vCPUs (AMD EPYC, Intel Xeon)."]}